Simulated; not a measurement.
{"formula": "Ta2FePt6", "space_group": "C2/m", "property": "altermagnetism and spin splitting", "method": {"name": "r²SCAN", "program": "dft", "known_error": "Its classing of a given order agreed with a second analysis for all 137 antiferromagnets in our tests, so it is as sure as the calculated order and structure."}, "notes": ["The values leave out spin–orbit coupling.", "The remaining notes are on the crystal's structure and ground state.", "r²SCAN puts the magnetic metals Cr, Fe and Co too low in energy beside many of their compounds, so one that has been made can seem unstable, most of all where that element is among its competing phases.", "r²SCAN can give a metal moments that are too large, or that the real one lacks, and can choose the wrong order."], "values": {"is_altermagnet": false, "largest_spin_moment_within_a_sphere_μB": 2.76}, "structure": {"cell": {"a": 11.969, "b": 3.847, "c": 6.359, "beta": 109.05}, "sites": [["Ta", "4i", 0.4397, 0, 0.6756], ["Fe", "2a", 0, 0, 0], ["Pt", "4i", 0.1012, 0, 0.6702], ["Pt", "4i", 0.2194, 0, 0.3336], ["Pt", "4i", 0.3412, 0, 0.9953]], "relaxed_in": "r²SCAN", "starting_structure": "a calculated one from the Alexandria database"}, "ground_state": {"method": "r²SCAN", "program": "dft", "energy_above_hull_meV_per_atom": 97, "magnetic_order": "antiferromagnetic"}, "notes_on_the_results": {"notes": ["In the calculated order, spins are parallel out to 3.85 Å, and opposed in all of the Fe–Fe pairs at 6.29 Å and in all at 6.36 Å. The real crystal's pattern can be another.", "It isn't an altermagnet, since a translation takes one spin's atoms to the other's, which makes the two spins' bands the same at every k-point. None of the orders that were searched is one."]}}